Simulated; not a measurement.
{"material": "amorphous SiO₂/largely crystalline HfO₂ with an oxide layer of 75% Ti and 25% In", "family": "dipole layers between amorphous silica and largely crystalline hafnia", "design": {"dopant": "In", "codopant": "Ti", "share": 75}, "added_cations_1e14_per_cm2": {"In": 1.81, "Ti": 5.44}, "method": "Learned potentials made this structure. NEP89 quenched the two films, and PET-MAD relaxed them, and then, with every mass set to 25 u, melted the middle of the stack at 5000 K, held it at 3200 K for 4.5 ps, cooled it to 1400 K in 9 ps and then to 100 K, and relaxed it. r²SCAN at 500 eV (PAW, Γ point, dipole correction) then relaxed it for up to 12 steps, towards 0.12 eV/Å. Atoms tagged 0 stayed where the potentials put them, and those tagged 2 moved as one body. The undoped stacks' and crystalline oxides' values were calculated beforehand in the DFT code, with the same PAW files. A threshold shift is the vacuum step of a blank, which is the same stack with a layer of HfO₂, less this stack's.", "check_against_measurements": "This method missed its check: for six elements, differences between mean shifts were 0.32 V off, where 0.25 was allowed and predicting no change gives 0.44. That supports a large change's direction, and not its size. The other quantities are unchecked. No measured shift was compared for In. Measured with Ti alone, in other stacks: about +0.25 V for 1 nm of its oxide (Maeng et al., Applied Physics Letters 96, 082905, 2010).", "limits": "There is no silicon channel, gate metal or fixed charge, and the layer was put at the interface by hand. The potentials have no explicit long-range electrostatics. PET-MAD's energies favour large dipoles more than r²SCAN's do, so it probably exaggerates differences between layers. The slab's free faces can set its gap. The melt's height is fixed by an assumed volume for each oxide, which the added thickness mostly repeats.", "note": "This is one small glass. Its step scatters from glass to glass by 0.6 to 1.2 V, depending on the layer, so only the mean of many is a prediction. A state's shares are as the DFT code divides it among the atoms, and another division would give other shares.", "zero_of_the_shifts": "The blank only adds HfO₂ to HfO₂, which should shift nothing, yet its vacuum step lies 0.26 ± 0.05 V from that of the stack with no layer, for an unknown cause. So the zero of these shifts is unsure by about that much, and those from the blank were mostly more negative than the measured ones. This layer's mean shift is negative from the blank and positive from the stack with no layer, so the calculation doesn't show which way it moves a threshold.", "threshold_shift_of_all_cells_V": {"mean": -0.133, "standard_error": 0.06, "cells": 127, "mean_from_the_stack_with_no_layer": 0.128}, "r2SCAN": {"vacuum_step_hafnia_less_silica_eV": -1.277, "slab_gap_eV": 2.761, "highest_filled_state_shares": {"Si": 0.0, "O": 0.95, "Hf": 0.05, "Ti": 0.0, "In": 0.0}, "lowest_empty_state_shares": {"Si": 0.01, "O": 0.24, "Hf": 0.01, "Ti": 0.66, "In": 0.07}, "threshold_shift_V": 0.117, "largest_force_left_eV_per_angstrom": 0.066, "dopants": {"In": {"effective_coordination_number": 5.31, "oxygen_bond_angstrom": 2.16, "share_of_its_oxygens_on_Si": 0.56, "share_of_its_oxygens_on_Hf": 0.44}, "Ti": {"effective_coordination_number": 3.9, "oxygen_bond_angstrom": 1.845, "share_of_its_oxygens_on_Si": 0.32, "share_of_its_oxygens_on_Hf": 0.55}}, "Si_O_Si_bridges": 41, "oxygens_on_one_Si": 15, "O_O_bonds": 0}, "structure_from_the_learned_potentials": {"cell_angstrom": [10.5, 10.5, 29.0], "elements": "Si Si O O Si O Si O Si Si O O O O O O Si O O Si O O Si O O O O O Si O O O O Si O O Si Si O O Si O Si Si O O Si Si O O O O O O Si O O O O O O O Si O O Si O Si Si O O Si O O O O O O Hf O Hf O O O Hf O O O O O O O Hf O O Hf O O O Hf O Hf Hf Hf Hf O Hf O Hf Hf O Hf O O O O O Hf O O Hf Hf O O Hf Hf O O O O O O O O O Hf Hf O O O Hf O Hf Hf O O O O O O O Ti Ti Ti O In O Ti In O O O O O Ti Ti O", "tags": "01010000111000011101111001001111111001100001110001010110001110011110111022211112211121111122122211112122122121122121211221212111121112221121111211111111111111111111111", "positions_angstrom": [[4.026, 0.804, 6.059], [8.781, 4.418, 10.324], [7.85, 9.579, 5.213], [8.046, 5.66, 9.652], [6.425, 9.243, 5.97], [7.815, 1.216, 8.427], [9.622, 6.257, 5.888], [5.628, 2.714, 8.706], [4.379, 6.705, 13.128], [2.525, 2.665, 10.574], [1.032, 5.596, 11.937], [0.784, 2.546, 5.368], [5.471, 4.987, 5.419], [0.204, 5.222, 5.188], [9.85, 6.064, 7.507], [6.487, 7.661, 9.758], [6.891, 2.044, 9.452], [1.954, 9.875, 9.407], [6.724, 6.075, 7.48], [6.658, 6.202, 9.089], [10.166, 4.348, 9.496], [3.449, 3.88, 10.054], [1.27, 4.202, 12.693], [9.876, 7.841, 5.541], [8.093, 5.905, 5.378], [5.197, 0.547, 12.958], [2.8, 4.302, 5.307], [1.184, 4.244, 7.381], [7.67, 10.025, 18.056], [6.228, 1.099, 10.576], [1.604, 6.039, 9.37], [2.03, 1.945, 9.23], [0.132, 4.096, 13.855], [4.667, 4.025, 9.003], [5.495, 5.241, 9.636], [3.598, 0.368, 7.592], [8.024, 10.09, 8.336], [1.966, 6.474, 10.963], [7.856, 1.168, 12.628], [4.524, 2.376, 5.903], [1.084, 0.961, 5.671], [5.212, 10.276, 5.586], [9.383, 9.387, 5.783], [7.534, 8.41, 10.764], [9.229, 6.602, 19.377], [3.532, 1.747, 11.405], [1.238, 4.073, 5.769], [2.177, 0.593, 8.381], [4.113, 4.438, 7.56], [6.803, 9.383, 11.848], [6.049, 7.687, 5.572], [3.449, 6.448, 11.751], [2.629, 0.649, 5.19], [8.314, 9.494, 9.8], [6.502, 0.443, 12.014], [6.734, 9.429, 7.573], [9.28, 9.691, 7.388], [1.032, 0.646, 7.259], [7.893, 3.082, 10.133], [2.669, 4.036, 13.448], [0.297, 10.055, 15.745], [10.432, 10.447, 5.09], [4.257, 4.004, 6.002], [9.219, 3.172, 15.621], [7.245, 4.453, 14.117], [1.666, 9.514, 10.958], [0.371, 10.32, 11.53], [0.467, 5.274, 8.401], [3.614, 0.618, 12.539], [8.56, 7.509, 11.569], [2.994, 9.794, 11.858], [6.55, 6.152, 5.886], [5.457, 9.712, 23.098], [7.922, 8.293, 21.756], [2.907, 9.836, 23.212], [2.124, 2.663, 15.786], [8.817, 4.551, 11.948], [0.118, 1.066, 21.17], [10.287, 5.083, 15.684], [10.43, 9.864, 23.255], [9.758, 1.289, 22.902], [5.45, 8.171, 20.96], [0.167, 8.19, 21.165], [3.606, 7.818, 14.062], [9.525, 4.627, 22.769], [3.342, 9.975, 15.965], [8.868, 4.89, 17.464], [1.34, 1.242, 17.662], [6.573, 6.206, 19.184], [0.188, 4.7, 21.167], [3.018, 6.494, 23.139], [7.946, 4.441, 21.585], [5.372, 1.361, 19.104], [0.522, 2.952, 23.048], [8.391, 6.319, 23.23], [6.678, 9.898, 21.529], [6.854, 10.43, 19.613], [6.311, 4.046, 17.036], [5.382, 4.899, 21.108], [2.502, 3.083, 17.939], [5.486, 1.237, 21.293], [5.057, 7.876, 18.922], [4.162, 8.176, 22.65], [1.851, 2.948, 21.523], [10.343, 1.171, 19.08], [2.674, 8.203, 21.236], [1.563, 9.899, 21.605], [1.878, 8.349, 17.448], [4.213, 0.989, 22.903], [2.666, 10.156, 17.899], [1.222, 6.36, 19.448], [9.584, 7.968, 22.807], [0.331, 6.379, 23.111], [4.262, 9.848, 19.03], [2.752, 4.741, 21.295], [9.787, 7.577, 17.121], [5.739, 1.68, 23.91], [5.111, 4.647, 18.946], [6.54, 2.978, 19.227], [8.609, 2.899, 23.611], [6.888, 6.268, 21.712], [10.279, 4.774, 19.127], [7.997, 0.809, 22.181], [9.393, 1.439, 17.281], [4.281, 4.876, 22.804], [7.917, 6.718, 17.731], [9.223, 9.192, 13.753], [8.191, 9.611, 16.426], [4.009, 6.288, 19.18], [3.438, 2.953, 22.973], [1.256, 9.915, 19.488], [1.237, 2.925, 19.569], [0.806, 4.291, 17.436], [5.51, 6.705, 23.086], [2.692, 1.085, 21.381], [1.645, 6.403, 21.541], [7.933, 2.893, 17.645], [3.903, 1.467, 17.449], [5.97, 4.232, 23.59], [3.948, 3.007, 19.43], [0.203, 1.569, 15.789], [1.75, 5.722, 15.427], [0.271, 8.024, 18.893], [6.799, 2.746, 22.671], [4.478, 7.729, 16.899], [1.379, 7.958, 11.043], [10.129, 1.388, 13.813], [6.872, 0.984, 17.555], [2.842, 0.99, 13.888], [5.928, 6.832, 12.782], [6.928, 8.514, 18.153], [3.687, 1.546, 15.437], [9.508, 8.794, 15.596], [6.059, 4.894, 15.414], [1.262, 3.066, 11.513], [8.706, 3.071, 13.483], [9.207, 2.931, 19.262], [3.182, 8.127, 15.841], [7.962, 6.336, 13.119], [9.197, 9.91, 18.828], [4.691, 2.905, 15.08], [4.474, 5.535, 14.443], [6.814, 6.38, 16.034], [3.706, 4.477, 17.124], [9.529, 0.057, 12.736], [3.056, 4.491, 15.193], [9.314, 6.614, 14.787]]}, "structure_after_r2SCAN": {"cell_angstrom": [10.5, 10.5, 29.0], "elements": "Si Si O O Si O Si O Si Si O O O O O O Si O O Si O O Si O O O O O Si O O O O Si O O Si Si O O Si O Si Si O O Si Si O O O O O O Si O O O O O O O Si O O Si O Si Si O O Si O O O O O O Hf O Hf O O O Hf O O O O O O O Hf O O Hf O O O Hf O Hf Hf Hf Hf O Hf O Hf Hf O Hf O O O O O Hf O O Hf Hf O O Hf Hf O O O O O O O O O Hf Hf O O O Hf O Hf Hf O O O O O O O Ti Ti Ti O In O Ti In O O O O O Ti Ti O", "tags": "01010000111000011101111001001111111001100001110001010110001110011110111022211112211121111122122211112122122121122121211221212111121112221121111211111111111111111111111", "positions_angstrom": [[4.026, 0.804, 6.059], [8.772, 4.392, 10.299], [7.85, 9.579, 5.213], [8.02, 5.628, 9.641], [6.425, 9.243, 5.97], [7.815, 1.216, 8.427], [9.622, 6.257, 5.888], [5.628, 2.714, 8.706], [4.359, 6.604, 13.057], [2.509, 2.64, 10.547], [1.013, 5.556, 11.914], [0.784, 2.546, 5.368], [5.471, 4.987, 5.419], [0.204, 5.222, 5.188], [9.85, 6.064, 7.507], [6.461, 7.654, 9.729], [6.877, 2.026, 9.451], [1.963, 9.848, 9.375], [6.724, 6.075, 7.48], [6.641, 6.189, 9.08], [10.155, 4.336, 9.476], [3.451, 3.851, 10.059], [1.236, 4.14, 12.628], [9.876, 7.841, 5.541], [8.093, 5.905, 5.378], [5.148, 0.501, 12.932], [2.8, 4.302, 5.307], [1.184, 4.244, 7.381], [7.636, 9.865, 17.915], [6.196, 1.058, 10.548], [1.613, 6.009, 9.351], [2.017, 1.95, 9.196], [0.108, 3.984, 13.79], [4.661, 4.016, 9.001], [5.474, 5.24, 9.634], [3.598, 0.368, 7.592], [8.024, 10.09, 8.336], [1.955, 6.426, 10.937], [7.809, 1.106, 12.6], [4.524, 2.376, 5.903], [1.084, 0.961, 5.671], [5.212, 10.276, 5.586], [9.383, 9.387, 5.783], [7.505, 8.385, 10.739], [9.192, 6.444, 19.265], [3.49, 1.693, 11.372], [1.238, 4.073, 5.769], [2.177, 0.593, 8.381], [4.113, 4.438, 7.56], [6.762, 9.339, 11.832], [6.049, 7.687, 5.572], [3.441, 6.357, 11.682], [2.629, 0.649, 5.19], [8.293, 9.497, 9.809], [6.455, 0.398, 11.987], [6.734, 9.429, 7.573], [9.28, 9.691, 7.388], [1.032, 0.646, 7.259], [7.876, 3.053, 10.155], [2.645, 3.94, 13.357], [0.277, 9.919, 15.638], [10.432, 10.447, 5.09], [4.257, 4.004, 6.002], [9.174, 3.041, 15.511], [7.194, 4.346, 14.012], [1.676, 9.455, 10.913], [0.394, 10.275, 11.485], [0.467, 5.274, 8.401], [3.571, 0.55, 12.486], [8.534, 7.476, 11.524], [3.021, 9.708, 11.792], [6.55, 6.152, 5.886], [5.412, 9.53, 22.96], [7.878, 8.111, 21.617], [2.862, 9.654, 23.073], [2.11, 2.544, 15.68], [8.836, 4.526, 11.917], [0.074, 0.9, 21.032], [10.245, 4.967, 15.591], [10.385, 9.682, 23.116], [9.714, 1.107, 22.763], [5.394, 8.008, 20.827], [0.125, 8.005, 21.031], [3.564, 7.717, 13.957], [9.481, 4.445, 22.63], [3.318, 9.825, 15.85], [8.837, 4.739, 17.351], [1.311, 1.092, 17.529], [6.542, 6.054, 19.067], [0.148, 4.527, 21.034], [2.974, 6.311, 23.001], [7.902, 4.259, 21.446], [5.344, 1.198, 18.968], [0.477, 2.77, 22.91], [8.347, 6.137, 23.091], [6.634, 9.715, 21.39], [6.814, 10.252, 19.473], [6.286, 3.901, 16.919], [5.35, 4.704, 20.974], [2.467, 2.939, 17.817], [5.442, 1.055, 21.154], [5.027, 7.721, 18.784], [4.117, 7.993, 22.511], [1.807, 2.766, 21.384], [10.308, 1.011, 18.938], [2.63, 8.02, 21.097], [1.518, 9.717, 21.467], [1.844, 8.201, 17.308], [4.169, 0.807, 22.764], [2.625, 10.011, 17.767], [1.186, 6.187, 19.301], [9.539, 7.786, 22.668], [0.287, 6.197, 22.972], [4.215, 9.685, 18.889], [2.707, 4.558, 21.156], [9.746, 7.436, 17.014], [5.694, 1.497, 23.772], [5.082, 4.487, 18.819], [6.511, 2.806, 19.092], [8.564, 2.717, 23.472], [6.843, 6.085, 21.574], [10.236, 4.613, 19.004], [7.953, 0.627, 22.042], [9.363, 1.284, 17.141], [4.236, 4.694, 22.665], [7.889, 6.567, 17.618], [9.205, 9.087, 13.644], [8.165, 9.473, 16.285], [3.989, 6.131, 19.059], [3.393, 2.771, 22.834], [1.217, 9.749, 19.352], [1.2, 2.758, 19.433], [0.77, 4.131, 17.311], [5.465, 6.523, 22.948], [2.647, 0.902, 21.242], [1.6, 6.221, 21.403], [7.908, 2.735, 17.51], [3.867, 1.318, 17.33], [5.925, 4.05, 23.452], [3.918, 2.85, 19.302], [0.18, 1.436, 15.658], [1.703, 5.614, 15.325], [0.243, 7.861, 18.767], [6.754, 2.564, 22.532], [4.453, 7.563, 16.771], [1.365, 7.906, 11.018], [10.087, 1.275, 13.703], [6.838, 0.82, 17.422], [2.754, 0.887, 13.816], [5.907, 6.742, 12.726], [6.896, 8.355, 17.998], [3.674, 1.424, 15.332], [9.489, 8.657, 15.475], [6.023, 4.769, 15.311], [1.214, 3.023, 11.443], [8.663, 2.981, 13.387], [9.169, 2.765, 19.13], [3.144, 7.99, 15.739], [7.935, 6.262, 13.051], [9.159, 9.756, 18.69], [4.664, 2.786, 14.973], [4.432, 5.424, 14.349], [6.784, 6.25, 15.923], [3.676, 4.341, 17.007], [9.484, -0.049, 12.624], [3.012, 4.391, 15.102], [9.291, 6.508, 14.698]]}, "run_times": ["melt and quench of 2 cells with the learned potential PET-MAD, 64 runs (167 atoms): 2,274 to 6,223 s each on 4 vCPUs (AMD EPYC, Intel Xeon).", "r²SCAN relaxation, 128 runs (167 atoms): 106 to 886 s each on 16 vCPUs (AMD EPYC, Intel Xeon).", "HSE06 single point, 4 runs (167 atoms): 436 to 831 s each on 16 vCPUs (AMD EPYC, Intel Xeon)."]}